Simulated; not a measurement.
{"formula": "Y3In5", "space_group": "Cmcm", "property": "surface energy and work function", "of": {"face": "(1 1 1)", "termination": "Y, with Y at 0.42 Å and 2 In at 0.62 Å beneath it as cut"}, "method": {"name": "r²SCAN on a slab", "program": "dft", "known_error": "In our r²SCAN tests, work functions were 0.2 eV too low on average and up to 0.7 (37 faces of 16 crystals), and five elements' mean surface energies within 21% of measurement; compounds' are untested."}, "notes": ["The surface stress is rough: in our test on one face of a metal, it went from 0.8 to 1.9 N/m with the mesh and the thickness.", "The cut breaks 20.7 Y–In (3.09 to 3.50 Å) and 3.9 In–In (3.22 to 3.31 Å) bonds per nm², for the two new faces together.", "The slab is bare and stoichiometric. A learned potential (PET-OMat) chose its cut and starting positions, from which r²SCAN relaxed it. A reconstruction may have been missed, and no other thickness was tried."], "structure": {"cell": {"a": 9.879, "b": 8.059, "c": 10.364}, "sites": [["Y", "4c", 0, 0.1259, 0.25], ["Y", "8e", 0.2969, 0, 0], ["In", "4c", 0, 0.5097, 0.25], ["In", "8f", 0, 0.1904, 0.5467], ["In", "8g", 0.2156, 0.7918, 0.25]], "relaxed_in": "r²SCAN", "starting_structure": "a calculated one from the Materials Project", "slab": {"atoms": 32, "thickness_A": 10.7, "surface_cell": {"a": 6.37, "b": 12.17, "gamma": 84.0}}}, "values": {"surface_energy_J_per_m2": 0.9, "work_function_eV": 3.58, "tensile_surface_stress_averaged_over_directions_N_per_m": 1.3, "outer_atoms_move_out_from_slab_middle_A": {"Y": -0.18}}, "ground_state": {"method": "r²SCAN", "program": "dft", "energy_above_hull_meV_per_atom": 0, "magnetic_order": "none"}, "notes_on_the_results": {"notes": ["Another cut of this face gives 0.93 J/m²."]}, "run_times": {"this_property": ["The learned potential PET-OMat, first guess at the structure, which DFT may not use (16 atoms): 10 s on 4 vCPUs (AMD EPYC).", "The learned potential PET-OMat, screening and relaxations of candidate slabs, 3 runs (at most 112 atoms): from 36 s (1 face) to 7.3 min (13 faces) on 16 vCPUs, summing to 8.8 min.", "r²SCAN relaxation in a fixed cell, 5 runs (cell with vacuum): from 22 s (16 atoms, 36 k-points, 5 steps) to 82 s (32 atoms, 24 k-points, 6 steps) on 16 vCPUs (AMD EPYC), summing to 3.9 min.", "r²SCAN single point, 8 runs: from 23 s (16 atoms, 81 k-points, cell with vacuum) to 64 s (16 atoms, 585 k-points) on 16 vCPUs (AMD EPYC), summing to 5.9 min.", "Together these used 5.0 vCPU-hours.", "These runs were for 5 cuts of its faces together."]}}